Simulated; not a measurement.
{"series": "Binding of C₅H₇O₂⁻, to give Ga(III) with n × acetylacetonate, at a net charge of +3 − n", "what_changes": "the number of ligands, n", "about": "These values are gathered from the members' own records, and the series may have further members that aren't given here. A pair of members is compared in the methods that have both. The methods disagree on it if two put it in opposite orders, each by more than any stated margin, and it's otherwise too close to tell if one is within that margin. Signs are counted likewise. A percentage is null where the mean size is within the margin. Agreement between methods doesn't show that they're right.", "quantities": [{"quantity": "log₁₀ K of binding, with 12 outer waters", "methods_and_checks": ["Single points in def2-TZVPD and SMD water, with any CCSD(T) in a local approximation (DLPNO) and near its basis limit, on B3LYP-D4's structures and vibrations of the lowest forms that a learned potential proposed, at 25 °C. Any CCSD(T) has ωB97M-V's outer waters. All methods share their arrangements, which scatter by about 6 kJ/mol a solute, so small differences between members may be chance. Against 553 binding constants that were measured, or follow from measured constants, ωB97M-V's values with 12 outer waters were 2.5 powers of ten off on average (50% of their mean size), with a mean error of +1.8. The other methods' average misses were: PBE0-D3(BJ) 3.3, r²SCAN-D4 2.9, CCSD(T) 2.5 (on 131). Between like-charged cases that differ only in the ion or the ligand, the 2741 changes were off by 67% of their measured mean size, and 92% of the 1754 of a power of ten or more had the right sign. Within one oxidation state, the 2708 changes were off by 67% of their measured mean size, and 92% of the 1736 of a power of ten or more had the right sign. The check of ωB97M-V, whose marks were 2 powers of ten, 50% and 85%, was missed."], "members": [{"member": "n = 1", "note": "[Ga(H₂O)₆]³⁺ + C₅H₇O₂⁻ ⇌ [Ga(C₅H₇O₂)(H₂O)₄]²⁺ + 2 H₂O.", "ωB97M-V": 11.8, "PBE0-D3(BJ)": 12.7, "r²SCAN-D4": 11.8, "CCSD(T)": 12.7}, {"member": "n = 2", "note": "[Ga(C₅H₇O₂)(H₂O)₄]²⁺ + C₅H₇O₂⁻ ⇌ [Ga(C₅H₇O₂)₂(H₂O)₂]⁺ + 2 H₂O.", "ωB97M-V": 11.0, "PBE0-D3(BJ)": 11.4, "r²SCAN-D4": 10.4}], "agreement": {"margin": 0.5, "all methods": {"on_each_member's_sign": {"agree": 2, "disagree": 0}, "on_each_pair's_order": {"agree": 1, "disagree": 0}}, "PBE0-D3(BJ) against ωB97M-V": {"on_each_member's_sign": {"agree": 2, "disagree": 0}, "on_each_pair's_order": {"agree": 1, "disagree": 0}, "mean_difference": 0.65, "mean_absolute_difference_as_percent_of_the_mean_size": 5.7, "mean_absolute_difference_in_changes_between_members_as_percent_of_their_mean_size": 62.5}, "r²SCAN-D4 against ωB97M-V": {"on_each_member's_sign": {"agree": 2, "disagree": 0}, "on_each_pair's_order": {"agree": 1, "disagree": 0}, "mean_difference": -0.3, "mean_absolute_difference_as_percent_of_the_mean_size": 2.6, "mean_absolute_difference_in_changes_between_members_as_percent_of_their_mean_size": 75.0}}}, {"quantity": "log₁₀ K of binding, with no outer waters", "methods_and_checks": ["Single points in def2-TZVPD and SMD water, with any CCSD(T) in a local approximation (DLPNO) and near its basis limit, on B3LYP-D4's structures and vibrations of the lowest forms that a learned potential proposed, at 25 °C. Each species' form was chosen by ωB97M-V, allowing for outer waters, and so needn't be its lowest without them, or in another method. Against 553 binding constants that were measured, or follow from measured constants, ωB97M-V's values with no outer waters were 9.3 powers of ten off on average (185% of their mean size), with a mean error of +9.3. The other methods' average misses were: PBE0-D3(BJ) 10.0, r²SCAN-D4 10.1, LC-ωPBE-D3(BJ) 10.4, CCSD(T) 9.1 (on 188). Between like-charged cases that differ only in the ion or the ligand, the 2741 changes were off by 121% of their measured mean size, and 93% of the 1754 of a power of ten or more had the right sign. Within one oxidation state, the 2708 changes were off by 120% of their measured mean size, and 93% of the 1736 of a power of ten or more had the right sign. The check of ωB97M-V, whose marks were 2 powers of ten, 50% and 85%, was missed."], "members": [{"member": "n = 1", "note": "[Ga(H₂O)₆]³⁺ + C₅H₇O₂⁻ ⇌ [Ga(C₅H₇O₂)(H₂O)₄]²⁺ + 2 H₂O.", "ωB97M-V": 24.5, "PBE0-D3(BJ)": 24.5, "r²SCAN-D4": 24.1, "LC-ωPBE-D3(BJ)": 25.1, "CCSD(T)": 25.4}, {"member": "n = 2", "note": "[Ga(C₅H₇O₂)(H₂O)₄]²⁺ + C₅H₇O₂⁻ ⇌ [Ga(C₅H₇O₂)₂(H₂O)₂]⁺ + 2 H₂O.", "ωB97M-V": 20.6, "PBE0-D3(BJ)": 20.3, "r²SCAN-D4": 20.2, "LC-ωPBE-D3(BJ)": 21.1}], "agreement": {"margin": 0.5, "all methods": {"on_each_member's_sign": {"agree": 2, "disagree": 0}, "on_each_pair's_order": {"agree": 1, "disagree": 0}}, "PBE0-D3(BJ) against ωB97M-V": {"on_each_member's_sign": {"agree": 2, "disagree": 0}, "on_each_pair's_order": {"agree": 1, "disagree": 0}, "mean_difference": -0.15, "mean_absolute_difference_as_percent_of_the_mean_size": 0.7, "mean_absolute_difference_in_changes_between_members_as_percent_of_their_mean_size": 7.7}, "r²SCAN-D4 against ωB97M-V": {"on_each_member's_sign": {"agree": 2, "disagree": 0}, "on_each_pair's_order": {"agree": 1, "disagree": 0}, "mean_difference": -0.4, "mean_absolute_difference_as_percent_of_the_mean_size": 1.8, "mean_absolute_difference_in_changes_between_members_as_percent_of_their_mean_size": 0.0}, "LC-ωPBE-D3(BJ) against ωB97M-V": {"on_each_member's_sign": {"agree": 2, "disagree": 0}, "on_each_pair's_order": {"agree": 1, "disagree": 0}, "mean_difference": 0.55, "mean_absolute_difference_as_percent_of_the_mean_size": 2.4, "mean_absolute_difference_in_changes_between_members_as_percent_of_their_mean_size": 2.6}}}, {"quantity": "the product's shortest bond from the centre to that ligand, in Å", "methods_and_checks": ["B3LYP-D4 in C-PCM water, with no outer waters. Each species' form was chosen by ωB97M-V, allowing for outer waters, and so needn't be its lowest without them, or in another method."], "members": [{"member": "n = 1", "note": "In [Ga(C₅H₇O₂)(H₂O)₄]²⁺.", "B3LYP-D4": 1.92}, {"member": "n = 2", "note": "In [Ga(C₅H₇O₂)₂(H₂O)₂]⁺.", "B3LYP-D4": 1.936}]}]}